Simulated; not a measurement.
{"material": "amorphous La₆₀Al₂₁Hf₁₉ oxide", "family": "amorphous high-κ oxides", "design": {"base": "La", "second": "Al", "second_percent": 21, "third": "Hf", "third_percent": 19, "fourth": null, "fourth_percent": 0, "nitrogen": 0}, "nominal_atomic_percent": {"Al": 8.09, "Hf": 7.32, "La": 23.12, "O": 61.46}, "method": "The learned potential PET-MAD-S 1.6 cooled 6 melts of about 98 atoms (starting temperature 3600 to 4400 K) at 80 to 97 K/ps, with its pressure corrected to DFT's, to 45% of their starting temperature, and then to 300 K in a few ps. r²SCAN+rVV10 then relaxed each glass's atoms and volume at 0 K. Springs kept the hot anions from pairing. So fast a quench leaves more disorder than a real glass has, and the composition may really crystallise or unmix. VASP then calculated the cells in r²SCAN+rVV10 at one k-point, without spin. A cell counts as relaxed if no force is over 0.15 eV/Å. A learned potential proposes how the ions follow a strain or a field, and directions in which it slides are pinned. That can leave one cell's modulus a fifth too high. The moduli are Voigt's averages, an upper bound. Neighbours are counted within 1.32 times the cation's usual distance to its three nearest anions, and their means are over the cations. The mean bond length averages each kind of bond's median. The formation energy is from the elements' crystals and molecules, whose runs had their own cutoff and k-meshes, with no correction. The electrons' responses are plain r²SCAN's. The spectrum is of independent electrons on a finer mesh, with the empty bands raised by HSE06's shift. Tauc's line is fitted where α is 30,000 to 200,000 per cm, and no gap is given where it ends well below the cells' lowest transitions. The index is at 633 nm, from ε∞ in a finite field, with that spectrum's dispersion.", "check_against_measurements": {"summary": "Against measurements on dense films and bulk glasses of oxides and oxynitrides, this method's mean error, and its root-mean-square error in a change, were: density 1% low and 5% (45 cases); Young's modulus 18% low and 21% (29 cases); index 1% high and 3% (34 cases); dielectric constant κ 3% low and 37% (76 cases); Tauc gap 13% low and 23% (31 cases, and 1 with no value). Over amorphous materials of all sorts, they were 1% high and 2% for 50 bond lengths, and 1% high and 13% for 53 coordination numbers. No formation energy or thermal conductivity was compared.", "properties": {"density": {"bar": "met", "least_change_taken_as_resolved": "12%"}, "Young's modulus": {"bar": "missed, with an error in a change of 21% (23% among films), against a bar of 11% and 64% for predicting no change", "least_change_taken_as_resolved": "26%"}, "refractive index": {"bar": "missed, with an error in a change of 4.1% among films, against a bar of 3.5% and 19% for predicting no change", "least_change_taken_as_resolved": "7%"}, "dielectric constant κ": {"bar": "missed, with an error in a change of 37% (45% among films), against a bar of 15% and 90% for predicting no change", "least_change_taken_as_resolved": "57%"}, "Tauc gap": {"bar": "missed, with an error in a change of 23%, against a bar of 9% and 39% for predicting no change", "least_change_taken_as_resolved": "26%"}, "mean bond length": {"bar": "missed, with an error in a change of 2.7% among films, against a bar of 2% and 22% for predicting no change", "least_change_taken_as_resolved": "4%"}, "mean coordination number": {"bar": "missed, with an error in a change of 13% (15% among films), against a bar of 10% and 69% for predicting no change", "least_change_taken_as_resolved": "17%"}}}, "known_limit": "In the comparison with measurements, five of nine films with much La or Zr had a calculated κ of 1.6 to 1.8 times the measured one, though two of LaLuO₃ had a third too little. So a rise in κ that comes from adding either may not be real.", "density_g_per_cm3": {"mean": 6.325, "standard_error": 0.046, "cells": 6}, "youngs_modulus_gpa": {"mean": 93.116, "standard_error": 2.881, "cells": 5}, "refractive_index": {"mean": 2.001, "standard_error": 0.009, "cells": 4}, "static_dielectric_constant": {"mean": 22.045, "standard_error": 1.202, "cells": 4}, "tauc_gap_ev": {"mean": 5.44, "standard_error": 0.039, "cells": 4}, "mean_coordination": {"mean": 6.15, "standard_error": 0.048, "cells": 6}, "mean_bond_length_angstrom": {"mean": 2.314, "standard_error": 0.004, "cells": 6}, "formation_energy_ev_per_atom": {"mean": -3.634, "standard_error": 0.009, "cells": 6}, "reuss_lower_bound_on_youngs_modulus_gpa": 82.846, "neighbours": {"Al": {"O": {"number": 4.146, "median_distance_angstrom": 1.773}}, "Hf": {"O": {"number": 5.837, "median_distance_angstrom": 2.081}}, "La": {"O": {"number": 6.956, "median_distance_angstrom": 2.49}}, "O": {"Al": {"number": 0.55, "median_distance_angstrom": 1.773}, "Hf": {"number": 0.693, "median_distance_angstrom": 2.081}, "La": {"number": 2.613, "median_distance_angstrom": 2.49}}}, "spectrum": {"note": "Near and below the gap it includes the defect states that so fast a quench leaves.", "photon_energy_ev": [4.4, 4.9, 5.4, 5.9, 6.4, 6.9, 7.4, 7.9, 8.4], "epsilon_2": [0.0, 0.001, 0.037, 0.322, 1.229, 2.766, 4.148, 4.433, 4.477]}, "notes_on_the_results": {"remarks": ["Cell 1 gave no elastic constants. They came out unstable, which this method's noise can cause.", "HSE06's highest filled and lowest empty levels at Γ, which may be a defect's, lie 5.13, 5.07, 4.94, 5.27 eV apart in the cells. It puts the six levels on each side of the gap 1.14 eV further apart, on average, than r²SCAN does.", "Tauc's line is fitted to the cells' mean r²SCAN spectrum of independent electrons, raised by that much, where α is 30,000 to 200,000 cm⁻¹. α first reaches 10,000 cm⁻¹ at 5.65 eV and 100,000 cm⁻¹ at 6.25 eV.", "The cells' own indices are 1.979, 2.020, 1.995, 2.008, and those cells' mean density is 6.340 g/cm³."]}, "run_times": ["melt and quench on the learned potential PET-MAD-S 1.6 (with VASP's single points, to correct its pressure), 6 runs (96 to 101 atoms): 5,032 to 9,600 s each on 4 vCPUs (AMD EPYC, Intel Xeon).", "r²SCAN+rVV10 relaxation in VASP, 6 runs (96 to 101 atoms): 751 to 2,439 s each on 16 vCPUs (AMD EPYC, Intel Xeon).", "r²SCAN response to a field in VASP, 4 runs (96 to 101 atoms): 2,713 to 3,928 s each on 16 vCPUs (AMD EPYC).", "r²SCAN+rVV10 force constants in VASP, 4 runs (96 to 101 atoms): 1,055 to 1,913 s each on 16 vCPUs (AMD EPYC, Intel Xeon).", "r²SCAN+rVV10 elastic constants in VASP, with no result: 2,189 s on 16 vCPUs (AMD EPYC).", "HSE06 levels in VASP, 4 runs (96 to 101 atoms): 355 to 635 s each on 16 vCPUs (AMD EPYC).", "r²SCAN optical spectrum in VASP, 4 runs (96 to 101 atoms): 1,140 to 1,448 s each on 16 vCPUs (AMD EPYC, Intel Xeon).", "r²SCAN+rVV10 elastic constants in VASP, 5 runs (96 to 101 atoms): 1,337 to 2,913 s each on 16 vCPUs (AMD EPYC, Intel Xeon)."]}